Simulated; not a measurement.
{"formula": "K3NaPu2O6", "space_group": "C2/c", "property": "barrier to an ion's migration", "of": {"ion": "O", "charge": -2, "mechanism": "vacancy", "path": "the easiest that leads in all three directions"}, "method": {"name": "r²SCAN in a supercell, on paths from nudged elastic bands in the learned potential PET-OMat", "program": "The DFT code, with UPET 0.3.1 and ASE 3.30 for the paths"}, "notes": ["The barrier is the least energy, above the lowest form of one isolated vacancy, at which the hops that were found join into one network in three directions. The energy to make the vacancy, its binding to other defects, and zero-point motion are left out.", "The supercell has 72 atoms and repeats every 10.5 Å, with the crystal's lattice held. The vacancy is made by removing O²⁻, against a uniform background charge, so no polaron goes with it.", "The potential's own figures come from structures that the learned potential PET-OMat relaxed and DFT didn't. The potential was trained on PBE, and has no notion of charge.", "An element's sites are numbered in the order in which the structure lists them.", "The search follows a limited number of forms and hops, and can miss a lower path.", "Fixed settings of the search for hops, unless a run says otherwise: BFGS relaxes the defect's forms to 0.015 eV/Å or for 150 steps, whichever comes first. Each hop is first relaxed halfway along, in up to 5 of the roomiest ways past the atoms in between. Only hops that may bear on a barrier, and a few more, get a band, by one of those ways. Another way gets one only if its middle lies below that band's top, so a lower way can be missed. A band starts with 5 to 9 images between its ends, and has springs of 1 eV/Å² and the improved tangent. FIRE moves it to 0.3 eV/Å or for 25 steps, and then, with its top image climbing and looser limits for the others, to 0.04 eV/Å or for 80 steps. A band that passes a resting place is split there. A top image that hasn't settled is then moved on its own, by BFGS. A hop is given up if its ends relax to other places, if over 0.12 eV/Å is left on its top image, or if an atom jumps over 2.2 Å between images. In a larger cell BFGS relaxes each form and saddle to 0.01 eV/Å or for 110 steps, with a saddle kept from moving along its unstable mode, or along its band if none is found. It counts as lost there if its fastest atom's distance to one of its 4 nearest neighbours changes by over 0.3 Å. Any band still running 120 minutes into the search is stopped, and so is any relaxation at 180 minutes.", "Fixed settings of the denser bands in PET-OMat: up to 12 hops that still have no saddle, and may decide the easiest path or the barrier that was asked for, get such bands from two starts, and keep the lower. Those have 7 to 35 images between their ends, whatever number the run has set, and springs of 5 eV/Å². FIRE moves them whole for up to 250 steps, and only then do their top images climb, by BFGS. They are given up 220 minutes into the search, and in this potential the search's other two limits on time are 180 minutes longer than usual.", "Fixed settings of DFT's correction of a hop: it takes up to 10 quasi-Newton steps, which start from the potential's force constants and move no atom over 0.2 Å. They end once the next is predicted to change the energy by under 0.02 eV, or 0.06 after the last that is allowed, and that change is added. A saddle whose first forces reach 0.15 eV/Å (rms) is also tested by a step off it, if any step is left.", "The values leave out spin–orbit coupling.", "The remaining notes are on the crystal's structure and ground state.", "A partly filled 5f shell has several states in r²SCAN, and a calculation can end in one that is up to 0.1 eV per atom above the lowest, with another gap and another ranking of the magnetic orders.", "r²SCAN puts the filled 5f levels of plutonium too high and the empty ones too low, so the real gap may be much wider than r²SCAN's, as it was by 1.5 to 2 eV in our tests of three dioxides.", "With spin–orbit coupling a gap in r²SCAN is usually too narrow, so it needn't be nearer the real one than the gap without.", "r²SCAN can choose the wrong magnetic order, or give one to a crystal that really has none."], "caution": "Some of these results are doubtful; see the notes after them.", "structure": {"cell": {"a": 6.097, "b": 10.465, "c": 12.486, "beta": 99.32}, "sites": [["K", "4c", 0.25, 0.25, 0], ["K", "8f", 0.2323, 0.0779, 0.5], ["Na", "4e", 0, 0.9161, 0.25], ["Pu", "4e", 0, 0.2499, 0.25], ["Pu", "4e", 0, 0.5835, 0.25], ["O", "8f", 0.0974, 0.4164, 0.1532], ["O", "8f", 0.1523, 0.0997, 0.1553], ["O", "8f", 0.1526, 0.2676, 0.6542]], "relaxed_in": "r²SCAN", "starting_structure": "a guess, made by putting other elements into another crystal's structure, and relaxing or resizing it with learned potentials"}, "values": {"barrier_in_all_three_directions_eV": 2.75, "hops_calculated_in_DFT": [{"between": "O1 and O1", "length_Å": 4.2, "saddle_above_the_lowest_form_eV": 2.75}, {"between": "O1 and O3", "length_Å": 4.19, "saddle_above_the_lowest_form_eV": 2.78}, {"between": "O3 and O3", "length_Å": 4.23, "saddle_above_the_lowest_form_eV": 2.8}, {"between": "O3 and O2", "length_Å": 4.38, "direction": "along ⟨212⟩", "saddle_above_the_lowest_form_eV": 3.13}, {"between": "O1 and O2", "length_Å": 4.37, "saddle_above_the_lowest_form_eV": 3.19}], "energy_above_the_lowest_form_eV": {"O1": 0.0, "O3": 0.02, "O2": 0.14}, "neighbours_of_the_moving_ion": {"at_the_limiting_saddle": "4 K at 2.32 to 2.72 Å and 2 Pu at 3.03 Å", "nearest_other_atom_there": "O at 3.27 Å", "nearest_K_there_had_they_not_moved": "1.82 to 3.03 Å", "nearest_K_when_it_is_on_its_lattice_site": "3 at 2.69 to 2.87 Å"}, "by_the_learned_potential_alone": {"barrier_in_all_three_directions_without_size_correction_eV": 2.92, "energies_along_the_limiting_hop_without_size_correction_eV": [0.01, 0.32, 1.11, 2.14, 2.92, 2.57, 1.78, 1.1, 0.5, 0.12, 0.01], "limiting_hop_bows_by_Å": 0.3}}, "ground_state": {"method": "r²SCAN", "program": "dft", "energy_above_hull_meV_per_atom": 0, "magnetic_order": "ferromagnetic", "kind_of_order_is_decided_in_this_method": false}, "notes_on_the_results": {"notes": ["As the potential relaxes it in this supercell, without DFT, the vacancy is lowest at O3. It is 0.01 eV higher at O1 and 0.07 eV higher at O2.", "The path also needs 3 other kinds of hop, with lower saddles, which this calculation left to the potential.", "The barrier isn't corrected for the strain between the defect and its periodic copies, which is often worth 0.1 eV. The potential's correction, from a cell of 288 atoms (16.3 Å), wasn't applied, since its energies shift there against each other by up to 0.11 eV, which for an anion's vacancy may come from a change of its charge in the potential, and not from strain. With the larger cell's energies, the potential's own barrier would go from 2.92 to 2.84 eV. No elastic band was run there, and its forms and saddles were only relaxed again, so one of them may have turned into another. By a sum over point charges, the charge's interaction with its copies makes the barrier too high by about 0.5 eV divided by the static permittivity, which wasn't calculated.", "The supercell's net moment is 48.0 μB with the vacancy at rest, and 48.0 at the saddle. Each was started from one pattern of spins, and other states of the spins or orbitals, which weren't searched, could shift the barrier.", "On the potential's vacancy and saddle, r²SCAN found forces of 0.31 eV/Å (rms). Relaxing them in r²SCAN moved atoms by up to 0.08 Å. That took 3 steps for the vacancy and 2 steps for the saddle.", "Of 35 candidate hops, the potential has a finished band for 21. With no correction for the cell's size, it has the limiting hop's top at 2.92 eV. The lowest hops that this calculation left to the potential are one from O3 to O2, of 2.84 Å, with its top at 0.96 eV; one from O1 to O1, of 2.86 Å along [1 0 −1], at 1.00 eV; one from O1 to O3, of 3.33 Å, at 1.15 eV. Those with no finished band include one from O1 to O1, of 5.11 Å in the ac plane, whose roughly relaxed middle lies at 4.10 eV.", "No barrier is given for the easiest path, since with the charge of O as a simple ion, the saddle's supercell has no gap left, so either that isn't its charge or the supercell is too small.", "The cells of the vacancy and the saddle may have ended in different states of their partly filled f shells, which would shift the barrier. PET-OMat takes no spins as input, and learned mostly from parallel ones.", "In the supercell the potential has 1.16 eV for the saddle that limits its own easiest path, and on the same structures, with no atom moved, a second potential, MACE-MPA-0, has 1.12 eV.", "The remaining notes are on the crystal's structure and ground state.", "The ground state's moments on plutonium are the spins alone, without the orbital moments that spin–orbit coupling brings. The real moments on plutonium, and their order, may be quite different, or they may vanish.", "The magnetic order is undecided, since the lowest states are too close to rank with confidence."]}, "run_times": {"this_property": ["The learned potential PET-OMat, relaxations and nudged elastic bands for a vacancy's hops, then single points of the smaller cell in MACE-MPA-0 (71 atoms, at least 21 paths, minima and saddles relaxed again with 287 atoms): 21 min on 16 vCPUs (AMD EPYC).", "The learned potential PET-OMat, finite-difference Hessian to precondition DFT's steps, 8 runs (71 atoms): 32 to 59 s each on 4 vCPUs, summing to 5.3 min.", "r²SCAN single point, 32 runs (71 atoms, 4 k-points, spin-polarised, charged cell): 2.8 to 37 min each on 16 vCPUs, summing to 7.2 h.", "r²SCAN single point, with its SCF unconverged, 2 runs (71 atoms, 4 k-points, spin-polarised, charged cell): 10 to 11 min each on 16 vCPUs (Intel Xeon).", "Together these used 126 vCPU-hours."]}}